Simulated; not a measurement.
{"formula": "C18H12Br2", "space_group": "P2_1/c", "property": "relaxed structure and formation energy", "method": {"name": "r²SCAN+rVV10", "program": "dft", "known_error": "On molecular and organic crystals with hydrogen in our tests, none with a Hubbard U, it put 14 formation energies 0.1 eV per atom below their measured enthalpies, and made volumes 5% too small, on average. Its competing phases and elements may have used any of our builds. Put on one zero, their energies agreed within 0.13 meV per atom in nine of ten, but about one magnetic run in fifty ended in another state."}, "notes": ["The hull is built from a list of measured and predicted phases of these elements, in the same method. Most of those were relaxed by a learned potential and then loosely by DFT, which in a few left the potential's cell as it was.", "The formation energy leaves out zero-point energy, which matters with so much hydrogen.", "The cohesive energy is relative to free atoms, and not to free molecules.", "An organic compound can lie far above the hull and still keep, since its bonds change only over high barriers.", "The groups are judged by their atoms' distances, and leave out bonds to metals.", "A label such as C1 counts that element's sites, in the structure's order.", "The formation energy is relative to graphite, H₂ molecules and solid Br₂.", "Our list of phases has no other structure of this formula, so none was compared."], "caution": "Some of these results are doubtful; see the notes after them.", "structure": {"cell": {"a": 5.23, "b": 17.212, "c": 8.787, "beta": 121.05}, "sites": [["C", "4e", 0.0034, 0.0012, 0.084], ["C", "4e", 0.1938, 0.5553, 0.4232], ["C", "4e", 0.2212, 0.5558, 0.701], ["C", "4e", 0.2569, 0.58, 0.2845], ["C", "4e", 0.3207, 0.5807, 0.8723], ["C", "4e", 0.3392, 0.5896, 0.602], ["C", "4e", 0.351, 0.171, 0.6521], ["C", "4e", 0.4443, 0.1469, 0.8248], ["C", "4e", 0.4631, 0.1393, 0.5532], ["H", "4e", 0.1336, 0.5451, 0.1647], ["H", "4e", 0.1948, 0.6411, 0.2491], ["H", "4e", 0.2337, 0.5561, 0.9499], ["H", "4e", 0.3513, 0.1728, 0.8982], ["H", "4e", 0.386, 0.16, 0.4199], ["H", "4e", 0.4955, 0.5761, 0.3322], ["Br", "4e", 0.0625, 0.248, 0.051]], "relaxed_in": "r²SCAN+rVV10", "before_relaxation": {"source": "a measured one from the Crystallography Open Database", "space_group": "P2_1/c", "cell": {"a": 5.325, "b": 17.247, "c": 8.857, "beta": 120.54}, "sites": [["C", "4e", 0.0009, 0.001, 0.0829], ["C", "4e", 0.189, 0.5549, 0.4224], ["C", "4e", 0.2135, 0.557, 0.6977], ["C", "4e", 0.253, 0.5796, 0.2844], ["C", "4e", 0.3093, 0.5816, 0.8671], ["C", "4e", 0.3292, 0.5905, 0.5996], ["C", "4e", 0.3699, 0.1715, 0.6586], ["C", "4e", 0.4599, 0.1481, 0.8293], ["C", "4e", 0.4795, 0.1401, 0.5607], ["H", "4e", 0.1397, 0.5478, 0.1793], ["H", "4e", 0.1999, 0.6342, 0.2555], ["H", "4e", 0.233, 0.5591, 0.9334], ["H", "4e", 0.3805, 0.1705, 0.8939], ["H", "4e", 0.4122, 0.158, 0.445], ["H", "4e", 0.4615, 0.5729, 0.3276], ["Br", "4e", 0.0856, 0.2483, 0.0588]]}}, "values": {"formation_energy_eV_per_atom": 0.034, "energy_above_hull_meV_per_atom": 167, "cohesive_energy_eV_per_atom": 5.27, "band_gap_eV": 1.52, "gap_is_direct": false, "least_direct_gap_eV": 1.53, "density_g_per_cm3": 1.9, "volume_Å3_per_atom": 10.59, "magnetic_order": "none", "covalent_groups_of_non_metals_per_formula_unit": {"C18H12Br2": 1}, "dimensions_of_bonding": 0, "is_polar": false, "nearest_neighbours_Å": {"C–H": 1.08, "C–C": 1.37, "C–Br": 1.9}, "neighbours": {"C1, C2, C3 and C6": "3 C at 1.37 to 1.48 Å", "C4": "3 H (2 at 1.09 and 1 at 1.10 Å) and 1 C at 1.48 Å", "C5, C8 and C9": "1 H at 1.08 Å and 2 C at 1.38 to 1.40 Å (C–C–C 117 to 119°)", "C7": "2 C at 1.39 and 1.40 Å (123° apart) and 1 Br at 1.90 Å", "H1, H2, H3, H4, H5 and H6": "1 C at 1.08 to 1.10 Å", "Br": "1 C at 1.90 Å"}, "lowest_mixture_of_other_formulas": [{"formula": "C", "share_of_atoms": 0.484}, {"formula": "CH4", "space_group": "I-43m", "share_of_atoms": 0.391, "formation_energy_eV_per_atom": -0.258, "structure_is_from": "the Materials Project"}, {"formula": "HBr", "space_group": "Cmc2_1", "share_of_atoms": 0.125, "formation_energy_eV_per_atom": -0.264, "structure_is_from": "the Materials Project"}], "energy_above_that_mixture_meV_per_atom": 167}, "measured": ["Measured at 123 K: a = 5.325 Å, b = 17.247 Å, c = 8.857 Å and β = 120.54° (Wilbuer et al., Organic Chemistry Frontiers, 2017; COD 1553547). The relaxed volume is 3.3% smaller. In the measured cell, the relaxed fractional coordinates put every atom but H within 0.11 Å of its measured place, and every H within 0.20 Å. A measured place of H is often rough, above all where it was found with X-rays, which hardly see H and put it too near the atom that it is bonded to."], "notes_on_the_results": {"notes": ["DFT reaches this structure both by itself and after a learned potential has taken the relaxation's first steps. No distortion of lower symmetry was looked for, except any that an order of spins or orbitals brings, so the crystal may be unstable against one.", "The strongest bonds, judged by their lengths, form separate C₁₈H₁₂Br₂ groups, and the shortest contact between those is H–H at 2.21 Å. Between atoms other than H it is C–Br at 3.28 Å.", "No moments survive from a start with parallel spins.", "The band gap is indirect, from a point near k = (0.47, 0, −0.69) to a point near k = (0.49, 0, −0.59). At their nearest, the two edges' k-points lie 0.10 Å⁻¹ apart. The least direct gap lies at a point near k = (0.49, 0, −0.66). Here k is in the reciprocal axes of the conventional cell.", "In our tests on crystals of molecules, so narrow a gap in r²SCAN+rVV10 was typically 25 to 40% narrower than HSE06's, which may itself be too narrow."]}, "run_times": {"relaxation_and_ground_state": ["The learned potential PET-MAD, first guess at the structure, which DFT may not use (64 atoms): 50 s on 4 vCPUs (AMD EPYC).", "r²SCAN+rVV10 single point, 2 runs (64 atoms, spin-polarised): 13 s (12 k-points) and 17 s (18 k-points) on 16 vCPUs (AMD EPYC).", "r²SCAN+rVV10 relaxation, 5 runs (64 atoms): from 10 s (18 k-points, 2 steps) to 35 s (12 k-points, 16 steps) on 16 vCPUs (AMD EPYC), summing to 1.7 min.", "r²SCAN+rVV10 single point with band energies, 3 runs (64 atoms, 18 k-points): from 10 s (bands at 10 k-points) to 24 s (bands at 12 k-points) on 16 vCPUs, summing to 52 s.", "Together these used 52 vCPU-minutes."]}}